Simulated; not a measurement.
{"formula": "VPd2Cu", "space_group": "I4/mmm", "property": "magnetic moments under pressure", "method": {"name": "r²SCAN, from cells of slightly less and more volume with the shape and atoms relaxed, at 0 K", "program": "dft", "known_error": "In our tests of r²SCAN on three strongly magnetic metals, the net moment's fall with pressure was within 12% of the measured one in two of them, but three times too small in YFe₂, and in 29 crystals whose d ln m/d ln V was 1 or more, another meta-GGA found no magnetic order in half, and typically differed by a factor of two in the rest."}, "notes": ["The remaining notes are on the crystal's structure and ground state.", "r²SCAN can give a metal moments that are too large, or that the real one lacks, and can choose the wrong order."], "structure": {"cell": {"a": 3.846, "c": 7.445}, "sites": [["V", "2a", 0, 0, 0], ["Pd", "4d", 0, 0.5, 0.25], ["Cu", "2b", 0, 0, 0.5]], "relaxed_in": "r²SCAN", "starting_structure": "a calculated one, made by putting other elements into a structure from the Materials Project or the Crystallography Open Database and relaxing it with the learned potential PET-OMat"}, "values": {"log_moment_slope_with_log_volume": 1.79, "hydrostatic_bulk_modulus_GPa": 173}, "ground_state": {"method": "r²SCAN", "program": "dft", "energy_above_hull_meV_per_atom": 0, "magnetic_order": "antiferromagnetic"}, "notes_on_the_results": {"notes": ["With 2% less and more volume (steps of 0.02 in ln V), and the shape and atoms relaxed, in the same magnetic order, the pressure changes by +3.64 and −3.26 GPa, which is a bulk modulus of 173 GPa. Each 1% of volume changes a by 0.35% and c by 0.31%.", "The integral of the spin density's size, which is 0.56 μB per atom, changes by −3.61% when squeezed and by +3.53% when stretched, so d ln m/d ln V is 1.79."]}, "run_times": {"this_property": ["r²SCAN relaxation in a fixed cell, 7 runs (16 atoms, 392 k-points, spin-polarised, 1 step): 23 to 33 s each on 16 vCPUs, summing to 3.2 min."]}}